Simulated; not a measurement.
{"formula": "Zr5Bi3", "space_group": "P6_3/mcm", "property": "magnetic ordering temperature, exchange couplings and magnons", "method": {"name": "r²SCAN linear response, with a classical Monte Carlo", "program": "The DFT code and UppASD 6.0.2"}, "notes": ["The spins are turned slightly, with all the electrons free to relax, and the energy is mapped on E = −Σ J e·e over pairs of unit vectors, so a positive J favours parallel spins.", "The Curie–Weiss temperature is much rougher than an ordering temperature, and can have the wrong sign where couplings compete.", "A coupling's neighbours are the number of such pairs that an atom of its first site has, on average.", "An element's sites are numbered as they come in the structure.", "The values leave out spin–orbit coupling."], "caution": "Some of these results are doubtful; see the notes after them.", "structure": {"cell": {"a": 8.69, "c": 5.858}, "sites": [["Zr", "4d", "1/3", "2/3", 0], ["Zr", "6g", 0.255, 0, 0.25], ["Bi", "6g", 0.6146, 0, 0.25]], "relaxed_in": "r²SCAN", "starting_structure": "a calculated one from the Materials Project"}, "values": {"curie_temperature_K": 89, "mean_field_temperature_K": 113, "curie_weiss_temperature_K": 113, "model_keeps_the_order": true, "magnon_bandwidth_meV": 180, "mean_spins_with_what_they_induce_μB": {"Zr2": 0.45}, "chief_couplings": [{"pair": "Zr2–Zr2", "distance_Å": 3.67, "neighbours": 4, "J_meV": 1.66}, {"pair": "Zr2–Zr2", "distance_Å": 3.84, "neighbours": 2, "J_meV": 2.96}, {"pair": "Zr2–Zr2", "distance_Å": 5.17, "neighbours": 2, "J_meV": 1.09}, {"pair": "Zr2–Zr2", "distance_Å": 5.31, "neighbours": 2, "J_meV": 4.08}, {"pair": "Zr2–Zr2", "distance_Å": 7.0, "neighbours": 4, "J_meV": 0.58}, {"pair": "Zr2–Zr2", "distance_Å": 8.17, "neighbours": 8, "J_meV": 0.26}, {"pair": "Zr2–Zr2", "distance_Å": 9.84, "neighbours": 2, "J_meV": 0.35}]}, "ground_state": {"method": "r²SCAN", "program": "dft", "energy_above_hull_meV_per_atom": 39, "magnetic_order": "ferromagnetic", "kind_of_order_is_decided_in_this_method": false}, "notes_on_the_results": {"notes": ["No d or f shell in it has a moment of over 0.25 μB, so the model takes the atoms with the largest moments for its spins. Such moments needn't act as rigid spins, so its temperatures may be far off.", "In this calculation it is a metal.", "All of one atom's couplings add up to: Zr2 +29.2 meV. The model fades them out between 12 and 24 Å, and each sum is of the faded ones, though the chief couplings are given whole.", "In the model this order is stable against every small turn, so no spiral, canting or other order lies lower.", "Moments this small change their size as they turn, which the model leaves out, so the temperatures may be wrong by a factor of two or more.", "The magnons are from linear spin-wave theory without anisotropy, and the stiffness D of ħω = Dq² is 654 meV Å², the geometric mean of three principal values that run from 530 to 980. That is an exchange stiffness A of 1.9 pJ/m. But the long waves depend too much on distant couplings for that to be given as a value. The higher magnons would be broadened by the electrons' spin flips. The model holds these small moments at a fixed size, so its magnons may be far off.", "The response is on a k-mesh of 324 points, with a smearing of 0.1 eV.", "A metal's distant couplings converge slowly. In our test on 142 metals of up to 16 atoms, by the force theorem, a k-mesh 1.5 times as fine, with the couplings faded out by 36 Å, changed the mean-field temperature by a median 1%. It changed those stiffnesses and magnon speeds that we would give as values by a median 3%, and one in ten by over 14%, and it reversed the order's stability against small turns in 9 of the metals.", "The remaining notes are on the crystal's structure and ground state.", "Another structure of this formula, one built by analogy with a form of Zr₅Sb₃, in space group Pnma, lies 34 meV per atom below the crystal.", "The magnetic order is undecided, since the lowest states are too close to rank with confidence. DFT often gives a metal weak moments that the real one lacks, so this one's may not be real."]}, "run_times": {"this_property": ["r²SCAN single point (16 atoms, 45 k-points, spin-polarised, light settings): 23 s on 4 vCPUs (Intel Xeon).", "r²SCAN single point with exchange couplings (16 atoms, 324 k-points, spin-polarised): 15 min on 16 vCPUs (Intel Xeon).", "UppASD, classical Heisenberg Monte Carlo temperature scan with the model's ground state and spin waves (6 spins and 2,736 couplings per cell, supercells of some thousands of spins): 9.0 min on 2 vCPUs (AMD EPYC).", "Together these used 4.5 vCPU-hours."]}}